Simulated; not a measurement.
{"formula": "Sr2LaNp3N8", "space_group": "Cm", "property": "magnetic ground state among collinear orders", "method": {"name": "r²SCAN", "program": "dft", "known_error": "On compounds of Ce, Yb and the actinides in our tests, it told rightly whether a magnet has a net moment or is an antiferromagnet in 29 of 41, and gave moments to 30 of 43 that have no magnetic order."}, "notes": ["The moments are spins alone, and a site's is that within a sphere whose radius is about 0.4 of its atom's shortest bond.", "A label such as Np2 counts that element's sites, in the structure's order.", "The values with spin–orbit coupling rest on a further run, with no atom moved and the spins started along c. All the others leave it out. A small change in an actinide's spin doesn't show that the coupling matters little.", "The polarisation is averaged over about 0.1 eV.", "A partly filled 5f shell has several states in r²SCAN, and a calculation can end in one that is up to 0.1 eV per atom above the lowest, with another gap and another ranking of the magnetic orders. In our tests, r²SCAN's volumes for metals with moments on uranium, plutonium or americium ran from 6% too small to 15% too large. An order of the 5f electrons can distort a crystal far more here than it really does: in our tests it strained a cubic one by 3.5%.", "The moments on neptunium are the spins alone, without the orbital moment, which opposes the spin and is usually as large or larger. The real moments on neptunium, and their order, may be quite different, and in many such metals they vanish.", "r²SCAN can give a metal moments that are too large, or that the real one lacks, and can choose the wrong order."], "caution": "Some of these results are doubtful; see the notes after them.", "structure": {"cell": {"a": 11.931, "b": 7.078, "c": 7.159, "beta": 125.61}, "sites": [["Sr", "2a", 0, 0, 0], ["Sr", "2a", 0.377, 0, 0.1413], ["La", "2a", 0.6053, 0, 0.8157], ["Np", "2a", 0.9967, 0, 0.4939], ["Np", "4b", 0.247, 0.2489, 0.4972], ["N", "2a", 0.2118, 0, 0.6851], ["N", "2a", 0.2559, 0, 0.3314], ["N", "2a", 0.7432, 0, 0.6818], ["N", "2a", 0.7805, 0, 0.2991], ["N", "4b", 0.0353, 0.2175, 0.317], ["N", "4b", 0.4639, 0.2802, 0.6861]], "relaxed_in": "r²SCAN", "starting_structure": "a calculated one from the Alexandria database"}, "values": {"magnetic_order": "ferrimagnetic", "kind_of_order_is_decided_in_this_method": false, "net_moment_μB_per_formula_unit": 2.0, "magnetisation_T": 0.095, "site_moments_μB": {"Np2": 1.5, "Np1": -1.1, "N5": -0.04, "N2": -0.13, "N6": -0.04, "N3": -0.1}, "spin_polarisation_at_fermi_level_percent": 100, "whole_band_gap_of_the_insulating_spin_eV": 1.56, "with_spin_orbit": {"sizes_of_spin_moments_μB": {"Np": {"from": 0.99, "to": 1.31}}, "net_spin_moment_μB_per_formula_unit": 1.75}, "without_it_on_the_same_k_points": {"sizes_of_spin_moments_μB": {"Np": {"from": 1.11, "to": 1.5}}, "net_spin_moment_μB_per_formula_unit": 2.0}, "list_of_orders_from_another_structure_or_filling": [{"order": "spins opposed in 2/3 of the Np–Np pairs at 3.47 Å, 2/3 at 3.50 Å and 1/3 at 6.16 Å", "energy_meV_per_magnetic_atom": -8.8}, {"order": "the ground state's order (spins opposed in 2/3 of the Np–Np pairs at 3.47 Å, 2/3 at 3.50 Å and 2/3 at 6.16 Å)", "energy_meV_per_magnetic_atom": -8.6}, {"order": "spins opposed in 2/3 of the Np–Np pairs at 3.47 Å, none at 3.50 Å and 1/3 at 6.16 Å", "energy_meV_per_magnetic_atom": -7.7}, {"order": "spins opposed in 2/3 of the Np–Np pairs at 3.47 Å, none at 3.50 Å and 2/3 at 6.16 Å", "energy_meV_per_magnetic_atom": -7.5}, {"order": "parallel spins", "energy_meV_per_magnetic_atom": 0}]}, "ground_state": {"method": "r²SCAN", "program": "dft", "energy_above_hull_meV_per_atom": 62}, "notes_on_the_results": {"notes": ["By their coarse meshes of k-points, the list's energies can be several meV off.", "The runs in the list of orders had another structure, spin state or filling of the orbitals than the ground state, so their energies don't measure the coupling of its spins.", "The crystal's relaxation began in space group R3m with 14 atoms in the primitive cell, and didn't keep that symmetry.", "The magnetic order is undecided, since the lowest states are too close to rank with confidence. One of them has opposed spins and no net moment, and the values are for another. Spins are opposed in all of the Np1–Np2 pairs at 3.46 Å and in all at 3.48 Å.", "No state is clearly lower than this one, of those found from ten collinear starts. The list's distances and energies, per Np, are from rougher runs with fewer k-points, on the structure to which parallel spins first relaxed. With the two compared states relaxed and with the full k-points, this state lies 3.6 meV per Np below parallel spins. The list leaves out further states, from −7.0 up.", "Parallel spins gain 24 meV per Np by a distortion that changes the crystal's symmetry, to which an opposed order led, and the comparison allows for that. Much of that gain may come from another filling of the f orbitals, and not from the atoms' moves.", "It is a half-metal, with its gap in the minority spin. DFT can miss strong correlation in the 5f bands of neptunium, so the real states at the Fermi level may be quite different.", "The ground state's bands, in r²SCAN, touch or overlap only slightly, and that functional can close a real gap.", "Spin–orbit coupling takes the ground state's density of states at the Fermi level from 0.07 to 0.10 per eV per atom."]}}